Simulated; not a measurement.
{"material": "amorphous Pb₃₈Nb₃₂Bi₃₀ oxide", "nominal_atomic_percent": {"Bi": 11.41, "Nb": 12.17, "O": 61.98, "Pb": 14.45}, "how_its_cells_were_made": "The learned potential PET-MAD-S 1.6 cooled 6 melts of about 102 atoms (starting temperature 4000 to 4400 K) at 88 to 96 K/ps, with its pressure corrected to DFT's, to 45% of their starting temperature, and then to 300 K in a few ps. VASP, in r²SCAN+rVV10 without spin, then relaxed each glass's atoms and volume at 0 K. Springs kept the hot anions from pairing. So fast a quench leaves more disorder than a real glass has, and the composition may really crystallise or unmix.", "cell": "Number 4 of 6. One cell's values scatter about the glass's.", "atoms_in_the_cell": {"Bi": 12, "Nb": 12, "O": 63, "Pb": 15}, "structure": {"method": "A learned potential's quench, last relaxed in r²SCAN+rVV10 by our DFT code.", "cubic_cell_side_angstrom": 12.397, "positions_angstrom": {"Bi": [[0.32, 11.25, 8.6], [1.03, 4.68, 2.19], [10.58, 2.15, 1.54], [11.25, 2.85, 10.59], [5.27, 0.46, 4.28], [3.86, 10.73, 2.02], [9.99, 4.09, 4.79], [7.84, 3.88, 0.3], [9.91, 9.09, 8.6], [9.93, 1.49, 7.74], [7.82, 7.42, 6.37], [6.06, 6.05, 3.07]], "Nb": [[6.82, 9.32, 3.66], [11.66, 11.28, 5.57], [8.18, 11.5, 5.3], [1.55, 4.94, 11.4], [2.78, 1.68, 9.81], [9.6, 6.43, 2.7], [3.08, 7.58, 3.84], [7.94, 4.22, 8.38], [1.8, 0.73, 3.58], [4.51, 3.13, 2.38], [7.31, 7.09, 9.61], [2.47, 10.54, 10.92]], "O": [[9.99, 0.08, 1.34], [7.98, 7.92, 3.05], [2.01, 12.07, 2.0], [8.65, 5.6, 4.18], [11.4, 5.46, 5.48], [8.5, 10.69, 3.25], [10.61, 0.96, 9.71], [6.97, 5.89, 7.9], [8.91, 7.74, 10.23], [6.68, 2.63, 11.49], [3.75, 10.37, 12.35], [10.85, 10.12, 6.76], [0.43, 3.81, 0.28], [9.45, 3.37, 9.16], [1.68, 6.04, 0.65], [2.85, 8.46, 5.44], [1.37, 0.85, 8.76], [8.04, 9.52, 5.46], [7.69, 5.16, 10.1], [6.11, 10.9, 4.76], [5.72, 4.24, 1.53], [5.0, 1.16, 6.23], [3.11, 8.78, 2.39], [7.76, 12.1, 6.99], [5.43, 8.09, 4.12], [11.82, 1.31, 12.13], [7.23, 8.4, 8.16], [4.83, 1.45, 1.66], [0.39, 0.49, 4.78], [3.32, 5.42, 11.0], [1.01, 10.89, 6.57], [9.74, 7.42, 7.3], [0.85, 11.23, 11.37], [8.91, 6.49, 1.02], [3.38, 12.33, 10.42], [5.39, 3.25, 4.07], [8.39, 2.47, 1.85], [11.67, 0.37, 7.13], [1.64, 3.17, 10.38], [7.54, 0.62, 4.27], [6.13, 9.97, 2.06], [11.84, 10.28, 4.02], [3.07, 2.1, 4.02], [0.51, 5.9, 10.29], [9.97, 12.16, 5.16], [3.1, 11.79, 4.43], [6.06, 7.51, 10.86], [9.8, 2.99, 12.1], [10.8, 7.79, 3.2], [11.37, 3.01, 7.22], [3.86, 2.33, 8.52], [2.87, 3.69, 1.66], [3.94, 5.89, 3.51], [2.26, 10.35, 8.99], [11.91, 8.82, 9.12], [9.03, 4.59, 6.82], [2.22, 8.63, 10.95], [0.81, 2.0, 2.49], [3.98, 2.35, 11.29], [5.81, 7.02, 1.27], [1.38, 6.87, 3.68], [10.7, 4.88, 2.67], [6.78, 2.84, 8.04]], "Pb": [[11.1, 5.32, 7.72], [12.14, 7.69, 5.04], [1.41, 7.73, 9.08], [4.13, 3.23, 5.91], [5.45, 0.82, 11.91], [10.43, 10.02, 2.32], [7.39, 8.25, 0.42], [10.88, 11.82, 11.58], [5.09, 4.02, 10.29], [1.63, 1.57, 0.43], [7.79, 0.17, 1.95], [6.0, 0.69, 8.13], [3.71, 7.36, 0.02], [3.24, 10.5, 6.36], [0.86, 1.94, 6.76]]}}, "density": {"method": "The volume that VASP's r²SCAN+rVV10 gave after the learned potential's quench.", "known_error": "It was 4% from the measured density (root mean square) in 45 oxide glasses and dense films.", "g_per_cm3": 6.74}, "thermal_conductivity": {"method": "Calculated by the harmonic theory of Allen and Feldman, in r²SCAN+rVV10 without spin, by our plane-wave PAW DFT code. That relaxed the cell's atoms again at its volume, to 0.003 eV/Å, and found its force constants by perturbation theory, at 500 eV and Γ. They were interpolated to 4×4×4 wavevectors, with the long-ranged forces of the Born charges. A mode's diffusivity sums its couplings to the others by the heat flux, and we gave that sum's delta function a Gaussian's standard deviation of 0.77 meV, which is four spacings of the lower half of the modes. The modes have Bose–Einstein statistics, and the structure is frozen at every temperature. Anharmonicity, the long free paths of sound waves, any electrons' heat and a film's interfaces are left out.", "known_error": "It usually reads low, and it failed its check on films. For about 55 bulk oxide glasses at room temperature, it gave a median 0.8 of the measured value, and 0.65 to 1.1 for eight in ten. About a quarter of those were measured as diffusivities, which we multiplied by our own heat capacities. For 19 oxide and nitride films the median was 0.8 too, but that range was 0.5 to 1.6, and it predicted the changes between one laboratory's films no better than assuming none. In–Zn and In–Ga–Zn oxides read 0.45 to 0.75, and no oxide of Hf or Zr could be checked. Other temperatures are nearly unchecked, and the cold values can be much lower still, as Si₃N₄'s was at 100 K.", "at_300_k_w_per_m_k": 0.411, "along_x_y_and_z_at_300_k_w_per_m_k": [0.414, 0.441, 0.377], "by_temperature_w_per_m_k": {"100 K": 0.224, "150 K": 0.292, "200 K": 0.344, "250 K": 0.382, "300 K": 0.411, "400 K": 0.447, "500 K": 0.468, "600 K": 0.48}}, "dielectric_response": {"method": "Perturbation theory in r²SCAN+rVV10 by our DFT code, on a shifted 2×2×2 mesh, with the ions' part from the harmonic modes at Γ. One soft mode can dominate that part in a cell.", "known_error": "These weren't themselves checked against measurements. In 356 oxide cells both constants were a median 2% above those of a method in VASP, whose static constant erred by about 25% against measured oxides. That one was 1.6 to 1.8 times too high for five of nine films with much La or Zr, and only 0.4 to 0.6 of the four highest measured constants, those of Nb₂O₅, SrTa₂O₆, LaLuO₃ and a bismuth borate.", "electronic_dielectric_constant": 4.5, "static_dielectric_constant": 24.0, "mean_born_charges_e": {"Bi": 3.96, "Nb": 5.48, "O": -2.5, "Pb": 2.95}}, "run_times": ["r²SCAN+rVV10 relaxation, perturbation theory with a field and Allen–Feldman sums in our DFT code (102 atoms): 995 s on 16 vCPUs (AMD EPYC)."]}